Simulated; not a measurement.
{"material": "amorphous Hf₅₁Al₂₀Y₁₅La₁₄ oxide", "nominal_atomic_percent": {"Al": 7.26, "Hf": 18.51, "La": 5.08, "O": 63.7, "Y": 5.44}, "how_its_cells_were_made": "The learned potential PET-MAD-S 1.6 cooled 6 melts of about 101 atoms (starting temperature 4100 to 4500 K) at 90 to 99 K/ps, with its pressure corrected to DFT's, to 45% of their starting temperature, and then to 300 K in a few ps. VASP, in r²SCAN+rVV10 without spin, then relaxed each glass's atoms and volume at 0 K. Springs kept the hot anions from pairing. So fast a quench leaves more disorder than a real glass has, and the composition may really crystallise or unmix.", "cell": "Number 3 of 6. One cell's values scatter about the glass's.", "atoms_in_the_cell": {"Al": 7, "Hf": 19, "La": 5, "O": 65, "Y": 6}, "structure": {"method": "A learned potential's quench, last relaxed in r²SCAN+rVV10 by our DFT code.", "cubic_cell_side_angstrom": 11.033, "positions_angstrom": {"Al": [[6.01, 4.09, 9.88], [8.43, 8.01, 10.71], [1.61, 2.09, 2.42], [4.43, 6.03, 6.24], [1.06, 1.42, 5.23], [2.18, 1.33, 8.25], [10.21, 8.56, 1.57]], "Hf": [[1.46, 10.14, 3.35], [8.71, 0.03, 10.34], [7.56, 4.41, 7.1], [10.49, 6.45, 5.83], [4.35, 1.65, 3.27], [6.84, 11.01, 4.21], [2.56, 10.95, 0.43], [4.52, 2.43, 6.53], [3.72, 7.67, 3.66], [10.85, 6.07, 10.29], [6.55, 4.0, 3.97], [5.59, 0.59, 9.43], [7.88, 5.71, 1.47], [6.75, 7.38, 4.89], [2.38, 7.65, 0.27], [0.08, 2.31, 10.4], [7.34, 9.33, 7.64], [9.12, 1.04, 7.32], [10.73, 3.75, 7.6]], "La": [[3.77, 9.87, 6.52], [5.79, 9.27, 1.12], [3.9, 4.55, 1.16], [0.61, 5.15, 2.18], [0.33, 9.19, 8.53]], "O": [[5.4, 3.19, 2.29], [2.86, 9.27, 1.88], [8.26, 3.86, 2.55], [10.25, 0.71, 9.05], [8.22, 10.16, 3.18], [6.94, 0.27, 0.21], [2.34, 2.09, 6.28], [8.16, 3.82, 5.2], [4.44, 4.86, 9.89], [6.98, 6.98, 0.0], [5.91, 2.4, 10.17], [9.43, 5.34, 7.14], [6.28, 2.85, 7.18], [4.96, 0.68, 5.36], [3.76, 4.36, 6.83], [0.12, 8.17, 6.34], [1.88, 5.42, 11.0], [6.82, 5.13, 8.78], [10.68, 2.11, 6.31], [9.7, 9.55, 0.15], [9.72, 5.33, 0.79], [3.25, 1.66, 1.53], [3.41, 5.97, 4.73], [4.42, 10.71, 10.74], [5.62, 8.21, 3.22], [0.98, 5.13, 6.89], [2.45, 0.97, 3.9], [10.57, 4.17, 9.6], [1.35, 7.08, 9.28], [5.39, 0.04, 2.72], [0.38, 5.51, 4.37], [3.95, 6.77, 7.79], [8.82, 2.95, 7.9], [4.69, 3.21, 4.65], [4.01, 1.33, 8.26], [1.74, 9.4, 10.5], [1.03, 0.37, 1.8], [4.3, 7.76, 10.81], [2.67, 9.06, 4.57], [9.27, 9.94, 7.26], [8.83, 7.3, 4.95], [5.47, 9.94, 8.1], [1.32, 2.9, 8.58], [1.86, 10.74, 7.6], [2.5, 3.7, 2.91], [0.72, 2.96, 1.08], [4.84, 7.74, 5.56], [0.29, 10.9, 4.87], [0.35, 7.37, 0.92], [7.07, 9.41, 5.54], [8.69, 7.69, 1.51], [7.52, 9.18, 9.74], [10.9, 8.95, 3.1], [6.74, 4.43, 0.42], [1.73, 1.08, 10.07], [6.15, 5.45, 5.73], [9.6, 7.37, 9.56], [2.94, 6.59, 2.1], [6.75, 5.9, 3.23], [7.56, 0.48, 8.57], [7.1, 1.9, 3.57], [6.97, 7.46, 7.34], [0.45, 2.51, 3.87], [9.27, 1.74, 0.23], [8.47, 0.7, 5.44]], "Y": [[9.57, 9.52, 4.94], [7.18, 2.35, 1.16], [9.27, 2.38, 4.11], [2.21, 4.24, 5.08], [5.63, 7.0, 9.2], [2.61, 5.25, 8.65]]}}, "density": {"method": "The volume that VASP's r²SCAN+rVV10 gave after the learned potential's quench.", "known_error": "It was 4% from the measured density (root mean square) in 45 oxide glasses and dense films.", "g_per_cm3": 7.23}, "thermal_conductivity": {"method": "Calculated by the harmonic theory of Allen and Feldman, in r²SCAN+rVV10 without spin, by our plane-wave PAW DFT code. That relaxed the cell's atoms again at its volume, to 0.003 eV/Å, and found its force constants by perturbation theory, at 500 eV and Γ. They were interpolated to 4×4×4 wavevectors, with the long-ranged forces of the Born charges. A mode's diffusivity sums its couplings to the others by the heat flux, and we gave that sum's delta function a Gaussian's standard deviation of 1.1 meV, which is four spacings of the lower half of the modes. The modes have Bose–Einstein statistics, and the structure is frozen at every temperature. Anharmonicity, the long free paths of sound waves, any electrons' heat and a film's interfaces are left out.", "known_error": "It usually reads low, and it failed its check on films. For about 55 bulk oxide glasses at room temperature, it gave a median 0.8 of the measured value, and 0.65 to 1.1 for eight in ten. About a quarter of those were measured as diffusivities, which we multiplied by our own heat capacities. For 19 oxide and nitride films the median was 0.8 too, but that range was 0.5 to 1.6, and it predicted the changes between one laboratory's films no better than assuming none. In–Zn and In–Ga–Zn oxides read 0.45 to 0.75, and no oxide of Hf or Zr could be checked. Other temperatures are nearly unchecked, and the cold values can be much lower still, as Si₃N₄'s was at 100 K.", "at_300_k_w_per_m_k": 0.793, "along_x_y_and_z_at_300_k_w_per_m_k": [0.792, 0.795, 0.793], "by_temperature_w_per_m_k": {"100 K": 0.393, "150 K": 0.541, "200 K": 0.653, "250 K": 0.734, "300 K": 0.793, "400 K": 0.867, "500 K": 0.908, "600 K": 0.933}}, "dielectric_response": {"method": "Perturbation theory in r²SCAN+rVV10 by our DFT code, on a shifted 2×2×2 mesh, with the ions' part from the harmonic modes at Γ. One soft mode can dominate that part in a cell.", "known_error": "These weren't themselves checked against measurements. In 356 oxide cells both constants were a median 2% above those of a method in VASP, whose static constant erred by about 25% against measured oxides. That one was 1.6 to 1.8 times too high for five of nine films with much La or Zr, and only 0.4 to 0.6 of the four highest measured constants, those of Nb₂O₅, SrTa₂O₆, LaLuO₃ and a bismuth borate.", "electronic_dielectric_constant": 3.94, "static_dielectric_constant": 24.7, "mean_born_charges_e": {"Al": 2.94, "Hf": 4.73, "La": 4.28, "O": -2.38, "Y": 3.79}}, "run_times": ["r²SCAN+rVV10 relaxation, perturbation theory with a field and Allen–Feldman sums in our DFT code (102 atoms): 838 s on 16 vCPUs (AMD EPYC)."]}